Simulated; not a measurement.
{"material": "monolayer WSSe (Se side down) on Ag(100)", "family": "contacts to monolayer semiconductors", "design": {"channel": "Se-down-WSSe", "contact": "Ag", "face": "(100)"}, "system": "monolayer WSSe (Se side down) on Ag(100)", "channel": "WSSe (Se side down)", "contact": "Ag", "contact_structure": "fcc", "contact_face": "(100)", "method": "One unstrained sheet on a slab of the contact, relaxed in r²SCAN+rVV10 by our DFT code, with 0.1 eV of Gaussian smearing, from a structure that the learned potential PET-MAD had chosen and relaxed. The Fermi level and the electrostatic potential are from r²SCAN+rVV10 single points in our DFT code. The work of separation is from r²SCAN+rVV10 single points on the whole and its two parts, in our DFT code. The free sheet's HSE06 band edges, from our DFT code, with corrections for spin–orbit coupling and the k-mesh from r²SCAN+rVV10 in VASP 6.6.1 (our patched build), are placed by the electrostatic potential at the sheet's innermost atoms. The values are the cells' weighted mean. The sheet can shift the work function even of this contact's underside, so that is taken from a single point on each bare slab, with the contact's atoms left in place, in r²SCAN+rVV10 in our DFT code. The change in the vacuum level is counted from that bare underside too, so it includes any change that the sheet makes by moving the contact's top atoms.", "check_against_measurements": {"summary": "Against published spectra of 18 monolayers on clean conductors (such as those of Bruix et al.), hole barriers were 0.20 eV off (root mean square, and 0.64 at worst), and the change from one channel to another 0.13 eV off, while three monolayer transistors' electron barriers (Xing et al. and Liu et al.) were 0.16 to 0.63 eV under the calculated ones. The change from one contact to another is much less sure: in those spectra it was 0.23 eV off, no better than predicting no change (0.20), and in devices, mostly of thicker flakes that were calculated as one sheet, it was 0.34 eV off against 0.42, a gain that rests on one laboratory's series, with only 5 of 14 large calculated changes measured at half their size or more. One more measured contact gave no result, as its relaxation didn't settle. A later comparison, with one spectrum each of MoSSe, WSSe, PtTe₂, phosphorene, arsenene and PbI₂ (such as that of Sakano et al.), was worse: their hole barriers were 0.38 eV off (0.73 for phosphorene), and a change of channel 0.41 eV, against 0.73 for predicting none. Beyond those, only the dichalcogenides of Mo and W, PtSe₂, InSe and GaSe were compared. The other properties, the metallic compounds and most of the other contacts weren't.", "properties": {"electron barrier": {"bar": "missed, with an error of 0.23 eV in a change of contact in spectra, against 0.20 for predicting no change, though it met the bar in devices and, over all the spectra, for a change of channel", "least_change_taken_as_resolved": "0.45 eV"}, "hole barrier": {"bar": "missed, with an error of 0.23 eV in a change of contact in spectra, against 0.20 for predicting no change, though it met the bar in devices and, over all the spectra, for a change of channel", "least_change_taken_as_resolved": "0.45 eV"}}, "failed": {"a barrier's change between two contacts, against spectra": "an error in a change of 0.23 eV, against a bar of 0.40 and 0.20 for predicting no change, though it beat that against devices"}}, "limits": "This is an ideal, clean and static contact to an undoped sheet, unlike a metal that is evaporated straight onto one. The free sheet's edges are moved rigidly, which leaves out the contact's screening of the gap and the mixing of their states. Barriers read from transistors can be far lower. Only pure Fe, Co and Ni have spin, and no charge density wave is looked for, though a contact's free top layer can relax into one. A thin slab's work function and the change in its vacuum level swing with its thickness, and the sheet can settle differently on each slab. Here the two slabs' changes are 0.11 eV apart (2.5% of the work function).", "notes": ["its edges are moved with the potential at its middle, so once carriers enter a band that lies on one side, the barriers can be off by about 0.3 eV"], "caution": "Some of these results are doubtful; see the notes after them.", "definitions": "The electron barrier is the sheet's conduction edge less the Fermi level, and the hole barrier the Fermi level less its valence edge. The spacing is between the two facing planes of atoms. The work of separation parts the two without letting either relax.", "free_sheet": {"structure": "Janus 2H", "lattice_A": [3.233, 3.233], "ionisation_energy_eV": 5.216, "electron_affinity_eV": 3.286}, "values": {"electron_barrier_eV": 0.757, "hole_barrier_eV": 1.173, "work_function_of_slab_underside_eV": 4.26, "vacuum_level_change_on_adding_sheet_eV": 0.516, "rigid_work_of_separation_J_per_m2": 0.653, "spacing_between_outer_planes_A": 2.789}, "cells": [{"contact_thickness": "5 planes", "contact_strains": [0.0281, -0.0287], "area_A2": 99.57, "weight": 0.5, "values": {"electron_barrier_eV": 0.77, "hole_barrier_eV": 1.16, "work_function_of_slab_underside_eV": 4.223, "vacuum_level_change_on_adding_sheet_eV": 0.569, "rigid_work_of_separation_J_per_m2": 0.663, "spacing_between_outer_planes_A": 2.785}, "largest_force_eV_per_A": 0.004, "structure_from_learned_potential": {"cell_A": [[-1.616, 8.4, 0.0], [-11.315, -2.8, 0.0], [0.0, 0.0, 28.217]], "symbols": ["W", "S", "Se", "W", "S", "Se", "W", "S", "Se", "W", "S", "Se", "W", "S", "Se", "W", "S", "Se", "W", "S", "Se", "W", "S", "Se", "W", "S", "Se", "W", "S", "Se", "W", "S", "Se", "Ag", "Ag", "Ag", "Ag", "Ag", "Ag", "Ag", "Ag", "Ag", "Ag", "Ag", "Ag", "Ag", "Ag", "Ag", "Ag", "Ag", "Ag", "Ag", "Ag", "Ag", "Ag", "Ag", "Ag", "Ag", "Ag", "Ag", "Ag", "Ag", "Ag", "Ag", "Ag", "Ag", "Ag", "Ag", "Ag", "Ag", "Ag", "Ag", "Ag", "Ag", "Ag", "Ag", "Ag", "Ag", "Ag", "Ag", "Ag", "Ag", "Ag", "Ag", "Ag", "Ag", "Ag", "Ag", "Ag", "Ag", "Ag", "Ag", "Ag"], "positions_A": [[-12.871, 5.643, 19.679], [-12.868, 7.508, 21.214], [-12.871, 7.511, 17.984], [-14.483, 8.444, 19.679], [-14.481, 10.311, 21.214], [-14.48, 10.315, 17.986], [-9.634, 5.634, 19.676], [-9.638, 7.499, 21.212], [-9.639, 7.498, 17.979], [-11.253, 8.436, 19.675], [-11.25, 10.302, 21.21], [-11.244, 10.307, 17.979], [-12.865, 11.241, 19.676], [-12.869, 13.106, 21.211], [-12.868, 13.107, 17.98], [-6.399, 5.635, 19.678], [-6.404, 7.501, 21.216], [-6.405, 7.495, 17.986], [-8.022, 8.429, 19.676], [-8.017, 10.297, 21.214], [-8.011, 10.296, 17.99], [-9.63, 11.232, 19.675], [-9.634, 13.099, 21.211], [-9.628, 13.096, 17.983], [-3.167, 5.646, 19.679], [-3.169, 7.51, 21.216], [-3.173, 7.508, 17.982], [-4.788, 8.438, 19.681], [-4.783, 10.306, 21.217], [-4.783, 10.305, 17.996], [-6.399, 11.237, 19.68], [-6.398, 13.105, 21.216], [-6.396, 13.103, 17.988], [-9.603, 3.512, 15.258], [-6.782, 4.223, 15.263], [-3.948, 4.87, 15.253], [-1.113, 5.551, 15.255], [-9.015, 0.73, 15.252], [-6.189, 1.433, 15.251], [-3.355, 2.087, 15.252], [-0.516, 2.766, 15.253], [-8.462, -2.066, 15.254], [-5.628, -1.362, 15.258], [-2.794, -0.712, 15.25], [0.031, -0.03, 15.245], [-11.248, 4.55, 13.219], [-8.419, 5.25, 13.219], [-5.59, 5.95, 13.219], [-2.762, 6.65, 13.219], [-10.709, 1.75, 13.219], [-7.88, 2.45, 13.219], [-5.052, 3.15, 13.219], [-2.223, 3.85, 13.219], [-10.17, -1.05, 13.219], [-7.342, -0.35, 13.219], [-4.513, 0.35, 13.219], [-1.684, 1.05, 13.219], [0.0, 0.0, 11.127], [-8.487, -2.1, 11.127], [-5.658, -1.4, 11.127], [-2.829, -0.7, 11.127], [-1.078, 5.6, 11.127], [-9.564, 3.5, 11.127], [-6.735, 4.2, 11.127], [-3.906, 4.9, 11.127], [-0.539, 2.8, 11.127], [-9.025, 0.7, 11.127], [-6.197, 1.4, 11.127], [-3.368, 2.1, 11.127], [-1.684, 1.05, 9.036], [-10.17, -1.05, 9.036], [-7.342, -0.35, 9.036], [-4.513, 0.35, 9.036], [-2.762, 6.65, 9.036], [-11.248, 4.55, 9.036], [-8.419, 5.25, 9.036], [-5.59, 5.95, 9.036], [-2.223, 3.85, 9.036], [-10.709, 1.75, 9.036], [-7.88, 2.45, 9.036], [-5.052, 3.15, 9.036], [-3.368, 2.1, 7.0], [-0.539, 2.8, 7.0], [-9.025, 0.7, 7.0], [-6.197, 1.4, 7.0], [-2.829, -0.7, 7.0], [0.0, 0.0, 7.0], [-8.487, -2.1, 7.0], [-5.658, -1.4, 7.0], [-3.906, 4.9, 7.0], [-1.078, 5.6, 7.0], [-9.564, 3.5, 7.0], [-6.735, 4.2, 7.0]]}, "structure_after_dft": {"cell_A": [[-1.616, 8.4, 0.0], [-11.315, -2.8, 0.0], [0.0, 0.0, 28.217]], "symbols": ["W", "S", "Se", "W", "S", "Se", "W", "S", "Se", "W", "S", "Se", "W", "S", "Se", "W", "S", "Se", "W", "S", "Se", "W", "S", "Se", "W", "S", "Se", "W", "S", "Se", "W", "S", "Se", "Ag", "Ag", "Ag", "Ag", "Ag", "Ag", "Ag", "Ag", "Ag", "Ag", "Ag", "Ag", "Ag", "Ag", "Ag", "Ag", "Ag", "Ag", "Ag", "Ag", "Ag", "Ag", "Ag", "Ag", "Ag", "Ag", "Ag", "Ag", "Ag", "Ag", "Ag", "Ag", "Ag", "Ag", "Ag", "Ag", "Ag", "Ag", "Ag", "Ag", "Ag", "Ag", "Ag", "Ag", "Ag", "Ag", "Ag", "Ag", "Ag", "Ag", "Ag", "Ag", "Ag", "Ag", "Ag", "Ag", "Ag", "Ag", "Ag", "Ag"], "positions_A": [[-12.865, 5.644, 19.691], [-12.866, 7.51, 21.221], [-12.869, 7.516, 17.984], [-14.48, 8.448, 19.691], [-14.478, 10.314, 21.221], [-14.476, 10.32, 17.983], [-9.63, 5.637, 19.692], [-9.634, 7.503, 21.221], [-9.636, 7.501, 17.981], [-11.25, 8.44, 19.691], [-11.245, 10.307, 21.22], [-11.243, 10.309, 17.978], [-12.86, 11.245, 19.691], [-12.865, 13.11, 21.222], [-12.861, 13.108, 17.98], [-6.397, 5.639, 19.691], [-6.399, 7.506, 21.221], [-6.406, 7.502, 17.983], [-8.019, 8.434, 19.692], [-8.013, 10.304, 21.219], [-8.012, 10.301, 17.986], [-9.629, 11.238, 19.689], [-9.628, 13.104, 21.22], [-9.624, 13.1, 17.978], [-3.162, 5.649, 19.692], [-3.166, 7.514, 21.222], [-3.17, 7.513, 17.983], [-4.785, 8.441, 19.691], [-4.781, 10.31, 21.22], [-4.785, 10.313, 17.989], [-6.397, 11.243, 19.691], [-6.394, 13.11, 21.22], [-6.391, 13.11, 17.984], [-9.592, 3.514, 15.199], [-6.771, 4.21, 15.198], [-3.948, 4.872, 15.201], [-1.111, 5.572, 15.203], [-9.012, 0.728, 15.195], [-6.194, 1.426, 15.204], [-3.35, 2.085, 15.202], [-0.508, 2.782, 15.196], [-8.48, -2.072, 15.197], [-5.638, -1.378, 15.201], [-2.801, -0.72, 15.191], [0.017, -0.018, 15.183], [-11.248, 4.55, 13.181], [-8.419, 5.25, 13.181], [-5.59, 5.95, 13.181], [-2.762, 6.65, 13.181], [-10.709, 1.75, 13.181], [-7.88, 2.45, 13.181], [-5.052, 3.15, 13.181], [-2.223, 3.85, 13.181], [-10.17, -1.05, 13.181], [-7.342, -0.35, 13.181], [-4.513, 0.35, 13.181], [-1.684, 1.05, 13.181], [0.0, 0.0, 11.124], [-8.487, -2.1, 11.124], [-5.658, -1.4, 11.124], [-2.829, -0.7, 11.124], [-1.078, 5.6, 11.124], [-9.564, 3.5, 11.124], [-6.735, 4.2, 11.124], [-3.906, 4.9, 11.124], [-0.539, 2.8, 11.124], [-9.025, 0.7, 11.124], [-6.197, 1.4, 11.124], [-3.368, 2.1, 11.124], [-1.684, 1.05, 9.071], [-10.17, -1.05, 9.071], [-7.342, -0.35, 9.071], [-4.513, 0.35, 9.071], [-2.762, 6.65, 9.071], [-11.248, 4.55, 9.071], [-8.419, 5.25, 9.071], [-5.59, 5.95, 9.071], [-2.223, 3.85, 9.071], [-10.709, 1.75, 9.071], [-7.88, 2.45, 9.071], [-5.052, 3.15, 9.071], [-3.368, 2.1, 7.061], [-0.539, 2.8, 7.061], [-9.025, 0.7, 7.061], [-6.197, 1.4, 7.061], [-2.829, -0.7, 7.061], [0.0, 0.0, 7.061], [-8.487, -2.1, 7.061], [-5.658, -1.4, 7.061], [-3.906, 4.9, 7.061], [-1.078, 5.6, 7.061], [-9.564, 3.5, 7.061], [-6.735, 4.2, 7.061]]}}, {"contact_thickness": "6 planes", "contact_strains": [0.0281, -0.0287], "area_A2": 99.57, "weight": 0.5, "values": {"electron_barrier_eV": 0.743, "hole_barrier_eV": 1.187, "work_function_of_slab_underside_eV": 4.296, "vacuum_level_change_on_adding_sheet_eV": 0.463, "rigid_work_of_separation_J_per_m2": 0.643, "spacing_between_outer_planes_A": 2.792}, "largest_force_eV_per_A": 0.003, "structure_from_learned_potential": {"cell_A": [[-1.616, 8.4, 0.0], [-11.315, -2.8, 0.0], [0.0, 0.0, 30.304]], "symbols": ["W", "S", "Se", "W", "S", "Se", "W", "S", "Se", "W", "S", "Se", "W", "S", "Se", "W", "S", "Se", "W", "S", "Se", "W", "S", "Se", "W", "S", "Se", "W", "S", "Se", "W", "S", "Se", "Ag", "Ag", "Ag", "Ag", "Ag", "Ag", "Ag", "Ag", "Ag", "Ag", "Ag", "Ag", "Ag", "Ag", "Ag", "Ag", "Ag", "Ag", "Ag", "Ag", "Ag", "Ag", "Ag", "Ag", "Ag", "Ag", "Ag", "Ag", "Ag", "Ag", "Ag", "Ag", "Ag", "Ag", "Ag", "Ag", "Ag", "Ag", "Ag", "Ag", "Ag", "Ag", "Ag", "Ag", "Ag", "Ag", "Ag", "Ag", "Ag", "Ag", "Ag", "Ag", "Ag", "Ag", "Ag", "Ag", "Ag", "Ag", "Ag", "Ag", "Ag", "Ag", "Ag", "Ag", "Ag", "Ag", "Ag", "Ag", "Ag", "Ag", "Ag", "Ag"], "positions_A": [[-17.206, 5.726, 21.765], [-17.206, 7.594, 23.302], [-17.202, 7.592, 20.074], [-18.822, 8.524, 21.764], [-18.828, 10.39, 23.301], [-18.828, 10.385, 20.072], [-13.974, 5.734, 21.767], [-13.972, 7.601, 23.302], [-13.972, 7.604, 20.075], [-15.591, 8.534, 21.766], [-15.593, 10.398, 23.304], [-15.596, 10.396, 20.071], [-17.211, 11.326, 21.768], [-17.207, 13.194, 23.304], [-17.205, 13.193, 20.083], [-10.744, 5.728, 21.762], [-10.741, 7.594, 23.296], [-10.737, 7.599, 20.065], [-12.357, 8.532, 21.763], [-12.36, 10.397, 23.299], [-12.36, 10.398, 20.067], [-13.979, 11.333, 21.766], [-13.976, 13.198, 23.302], [-13.979, 13.2, 20.072], [-7.513, 5.72, 21.762], [-7.509, 7.587, 23.299], [-7.503, 7.587, 20.075], [-9.122, 8.523, 21.76], [-9.126, 10.39, 23.297], [-9.12, 10.387, 20.068], [-10.743, 11.325, 21.762], [-10.746, 13.19, 23.298], [-10.748, 13.19, 20.065], [-9.54, 3.527, 17.337], [-6.706, 4.247, 17.343], [-3.873, 4.896, 17.334], [-1.045, 5.563, 17.33], [-9.068, 0.702, 17.341], [-6.249, 1.431, 17.347], [-3.414, 2.077, 17.337], [-0.578, 2.745, 17.338], [-8.473, -2.076, 17.335], [-5.65, -1.357, 17.336], [-2.816, -0.706, 17.337], [0.024, -0.039, 17.337], [-11.248, 4.55, 15.302], [-8.419, 5.25, 15.302], [-5.59, 5.95, 15.302], [-2.762, 6.65, 15.302], [-10.709, 1.75, 15.302], [-7.88, 2.45, 15.302], [-5.052, 3.15, 15.302], [-2.223, 3.85, 15.302], [-10.17, -1.05, 15.302], [-7.342, -0.35, 15.302], [-4.513, 0.35, 15.302], [-1.684, 1.05, 15.302], [0.0, 0.0, 13.213], [-8.487, -2.1, 13.213], [-5.658, -1.4, 13.213], [-2.829, -0.7, 13.213], [-1.078, 5.6, 13.213], [-9.564, 3.5, 13.213], [-6.735, 4.2, 13.213], [-3.906, 4.9, 13.213], [-0.539, 2.8, 13.213], [-9.025, 0.7, 13.213], [-6.197, 1.4, 13.213], [-3.368, 2.1, 13.213], [-1.684, 1.05, 11.127], [-10.17, -1.05, 11.127], [-7.342, -0.35, 11.127], [-4.513, 0.35, 11.127], [-2.762, 6.65, 11.127], [-11.248, 4.55, 11.127], [-8.419, 5.25, 11.127], [-5.59, 5.95, 11.127], [-2.223, 3.85, 11.127], [-10.709, 1.75, 11.127], [-7.88, 2.45, 11.127], [-5.052, 3.15, 11.127], [-3.368, 2.1, 9.037], [-0.539, 2.8, 9.037], [-9.025, 0.7, 9.037], [-6.197, 1.4, 9.037], [-2.829, -0.7, 9.037], [0.0, 0.0, 9.037], [-8.487, -2.1, 9.037], [-5.658, -1.4, 9.037], [-3.906, 4.9, 9.037], [-1.078, 5.6, 9.037], [-9.564, 3.5, 9.037], [-6.735, 4.2, 9.037], [-5.052, 3.15, 7.0], [-2.223, 3.85, 7.0], [-10.709, 1.75, 7.0], [-7.88, 2.45, 7.0], [-4.513, 0.35, 7.0], [-1.684, 1.05, 7.0], [-10.17, -1.05, 7.0], [-7.342, -0.35, 7.0], [-5.59, 5.95, 7.0], [-2.762, 6.65, 7.0], [-11.248, 4.55, 7.0], [-8.419, 5.25, 7.0]]}, "structure_after_dft": {"cell_A": [[-1.616, 8.4, 0.0], [-11.315, -2.8, 0.0], [0.0, 0.0, 30.304]], "symbols": ["W", "S", "Se", "W", "S", "Se", "W", "S", "Se", "W", "S", "Se", "W", "S", "Se", "W", "S", "Se", "W", "S", "Se", "W", "S", "Se", "W", "S", "Se", "W", "S", "Se", "W", "S", "Se", "Ag", "Ag", "Ag", "Ag", "Ag", "Ag", "Ag", "Ag", "Ag", "Ag", "Ag", "Ag", "Ag", "Ag", "Ag", "Ag", "Ag", "Ag", "Ag", "Ag", "Ag", "Ag", "Ag", "Ag", "Ag", "Ag", "Ag", "Ag", "Ag", "Ag", "Ag", "Ag", "Ag", "Ag", "Ag", "Ag", "Ag", "Ag", "Ag", "Ag", "Ag", "Ag", "Ag", "Ag", "Ag", "Ag", "Ag", "Ag", "Ag", "Ag", "Ag", "Ag", "Ag", "Ag", "Ag", "Ag", "Ag", "Ag", "Ag", "Ag", "Ag", "Ag", "Ag", "Ag", "Ag", "Ag", "Ag", "Ag", "Ag", "Ag", "Ag", "Ag"], "positions_A": [[-17.204, 5.733, 21.763], [-17.201, 7.6, 23.293], [-17.198, 7.599, 20.056], [-18.82, 8.528, 21.764], [-18.822, 10.395, 23.294], [-18.829, 10.39, 20.056], [-13.972, 5.739, 21.765], [-13.97, 7.605, 23.295], [-13.966, 7.611, 20.058], [-15.586, 8.538, 21.765], [-15.59, 10.404, 23.295], [-15.593, 10.403, 20.056], [-17.208, 11.33, 21.764], [-17.205, 13.199, 23.292], [-17.207, 13.202, 20.062], [-10.74, 5.732, 21.766], [-10.736, 7.599, 23.295], [-10.734, 7.601, 20.054], [-12.351, 8.537, 21.767], [-12.357, 10.402, 23.297], [-12.353, 10.401, 20.056], [-13.973, 11.335, 21.765], [-13.975, 13.201, 23.295], [-13.976, 13.207, 20.059], [-7.509, 5.724, 21.766], [-7.504, 7.595, 23.292], [-7.504, 7.591, 20.059], [-9.12, 8.529, 21.764], [-9.119, 10.395, 23.294], [-9.116, 10.39, 20.052], [-10.738, 11.328, 21.767], [-10.742, 13.194, 23.296], [-10.744, 13.192, 20.056], [-9.558, 3.524, 17.262], [-6.72, 4.229, 17.27], [-3.881, 4.882, 17.26], [-1.06, 5.573, 17.249], [-9.053, 0.711, 17.265], [-6.232, 1.418, 17.265], [-3.408, 2.075, 17.269], [-0.571, 2.764, 17.27], [-8.47, -2.074, 17.258], [-5.654, -1.366, 17.271], [-2.812, -0.712, 17.27], [0.032, -0.025, 17.264], [-11.248, 4.55, 15.247], [-8.419, 5.25, 15.247], [-5.59, 5.95, 15.247], [-2.762, 6.65, 15.247], [-10.709, 1.75, 15.247], [-7.88, 2.45, 15.247], [-5.052, 3.15, 15.247], [-2.223, 3.85, 15.247], [-10.17, -1.05, 15.247], [-7.342, -0.35, 15.247], [-4.513, 0.35, 15.247], [-1.684, 1.05, 15.247], [0.0, 0.0, 13.198], [-8.487, -2.1, 13.198], [-5.658, -1.4, 13.198], [-2.829, -0.7, 13.198], [-1.078, 5.6, 13.198], [-9.564, 3.5, 13.198], [-6.735, 4.2, 13.198], [-3.906, 4.9, 13.198], [-0.539, 2.8, 13.198], [-9.025, 0.7, 13.198], [-6.197, 1.4, 13.198], [-3.368, 2.1, 13.198], [-1.684, 1.05, 11.147], [-10.17, -1.05, 11.147], [-7.342, -0.35, 11.147], [-4.513, 0.35, 11.147], [-2.762, 6.65, 11.147], [-11.248, 4.55, 11.147], [-8.419, 5.25, 11.147], [-5.59, 5.95, 11.147], [-2.223, 3.85, 11.147], [-10.709, 1.75, 11.147], [-7.88, 2.45, 11.147], [-5.052, 3.15, 11.147], [-3.368, 2.1, 9.103], [-0.539, 2.8, 9.103], [-9.025, 0.7, 9.103], [-6.197, 1.4, 9.103], [-2.829, -0.7, 9.103], [0.0, 0.0, 9.103], [-8.487, -2.1, 9.103], [-5.658, -1.4, 9.103], [-3.906, 4.9, 9.103], [-1.078, 5.6, 9.103], [-9.564, 3.5, 9.103], [-6.735, 4.2, 9.103], [-5.052, 3.15, 7.089], [-2.223, 3.85, 7.089], [-10.709, 1.75, 7.089], [-7.88, 2.45, 7.089], [-4.513, 0.35, 7.089], [-1.684, 1.05, 7.089], [-10.17, -1.05, 7.089], [-7.342, -0.35, 7.089], [-5.59, 5.95, 7.089], [-2.762, 6.65, 7.089], [-11.248, 4.55, 7.089], [-8.419, 5.25, 7.089]]}}], "notes_on_the_results": {"notes": ["the sheet is polar, so its ionisation energy and affinity are those of the side that faces the contact; on the free sheet's far side the vacuum level differs from that side's by +0.71 eV, in r²SCAN+rVV10", "some of the sheet's atoms lie about a bond's length from the contact's, so mixed states may lie in its gap"]}, "run_times": ["starting structure from the learned potential PET-MAD, 2 runs (93 to 105 atoms): 61 to 71 s each on 16 vCPUs (AMD EPYC).", "r²SCAN+rVV10 relaxation in our DFT code (93 atoms): 827 s on 16 vCPUs (AMD EPYC).", "r²SCAN+rVV10 single point in our DFT code, 2 runs (93 to 105 atoms): 217 to 253 s each on 60 vCPUs (Intel Xeon).", "r²SCAN+rVV10 single points on the whole and its two parts in our DFT code (93 atoms): 228 s on 16 vCPUs (AMD EPYC).", "r²SCAN+rVV10 relaxation in our DFT code (105 atoms): 492 s on 60 vCPUs (Intel Xeon).", "r²SCAN+rVV10 single points on the whole and its two parts in our DFT code (105 atoms): 145 s on 60 vCPUs (AMD EPYC).", "single point in r²SCAN+rVV10, in our DFT code, 2 runs (60 to 72 atoms): 48 to 184 s each on 16 vCPUs (AMD EPYC, Intel Xeon)."]}